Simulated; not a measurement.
{"formula": "LaY5Mg4", "space_group": "P4/mmm", "property": "electric field gradients and quadrupole couplings", "method": {"name": "r²SCAN", "program": "dft", "known_error": "In our tests on 74 crystals, none a known magnet or with a U, 83 quadrupole couplings lay typically 10% from the measured ones, but small ones can be far off, and in four salts with nearly degenerate d orbitals Fe's Mössbauer splittings were mostly 1.6 to 3 times too large."}, "notes": ["The gradients are for atoms at rest. Vzz is the tensor's principal value of largest size. A coupling is the size of eQVzz/h, for the isotope's tabulated quadrupole moment Q (Stone, IAEA, INDC(NDS)-0833, 2021). A site's number counts its element's sites in the structure's order.", "The gradients are those of the magnetic state, whose order, uneven filling of the orbitals or slight distortion can give a site a gradient or an asymmetry that the structure's symmetry forbids. Where it makes a site's atoms differ, the largest is given. An NQR line leaves out the hyperfine field of that order, which would split it."], "caution": "The crystal's structure or ground state is in some doubt; see the notes after the results.", "values": {"sites": {"La": {"Vzz_1e21_V_per_m2": -6.01, "asymmetry": 0.0, "Vzz_axis": "along c", "isotope": "139La", "quadrupole_coupling_size_MHz": 29.9, "highest_NQR_line_MHz": 6.41}, "Y1": {"Vzz_1e21_V_per_m2": -0.91, "asymmetry": 0.0}, "Y2": {"Vzz_1e21_V_per_m2": 1.57, "asymmetry": 0.0}, "Y3": {"Vzz_1e21_V_per_m2": 0.07, "asymmetry": 0.0}, "Mg1": {"Vzz_1e21_V_per_m2": 0.11, "asymmetry": 0.0, "isotope": "25Mg", "quadrupole_coupling_size_MHz": 0.533, "highest_NQR_line_MHz": 0.16}, "Mg2": {"Vzz_1e21_V_per_m2": -0.11, "asymmetry": 0.0, "isotope": "25Mg", "quadrupole_coupling_size_MHz": 0.552, "highest_NQR_line_MHz": 0.165}}}, "structure": {"cell": {"a": 3.785, "c": 20.504}, "sites": [["La", "1a", 0, 0, 0], ["Y", "1d", 0.5, 0.5, 0.5], ["Y", "2h", 0.5, 0.5, 0.1229], ["Y", "2h", 0.5, 0.5, 0.3109], ["Mg", "2g", 0, 0, 0.2171], ["Mg", "2g", 0, 0, 0.4051]], "relaxed_in": "r²SCAN", "starting_structure": "a calculated one from the Alexandria database"}, "ground_state": {"method": "r²SCAN", "program": "dft", "energy_above_hull_meV_per_atom": 18, "magnetic_order": "ferrimagnetic", "kind_of_order_is_decided_in_this_method": false}, "notes_on_the_results": {"notes": ["At Y1, Y2, Y3, Mg1 and Mg2, a coarser mesh of k-points may change the gradient by up to a quarter, or by 0.04 × 10²¹ V/m² where it is small.", "The remaining notes are on the crystal's structure and ground state.", "The magnetic order is undecided, since the lowest states are too close to rank with confidence. DFT often gives a metal weak moments that the real one lacks, so this one's may not be real."]}, "run_times": {"this_property": ["r²SCAN single point with electric field gradients, 2 runs (10 atoms, spin-polarised): 6.6 min (676 k-points) and 12 min (1,350 k-points) on 16 vCPUs (AMD EPYC)."]}}